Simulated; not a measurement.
{"material": "amorphous SiO₂/largely crystalline HfO₂ with an oxide layer of V, at 3.6×10¹⁴ cations/cm²", "family": "thinner and thicker dipole layers between amorphous silica and largely crystalline hafnia", "design": {"dopant": "V", "codopant": null, "share": 50, "cations": 4}, "added_cations_1e14_per_cm2": {"V": 3.63}, "method": "Learned potentials made this structure. NEP89 quenched the two films, and PET-MAD relaxed them, and then, with every mass set to 25 u, melted the middle of the stack at 5000 K, held it at 3200 K for 4.5 ps, cooled it to 1400 K in 9 ps and then to 100 K, and relaxed it. r²SCAN at 500 eV (PAW, Γ point, dipole correction) then relaxed it for up to 12 steps, towards 0.12 eV/Å. Atoms tagged 0 stayed where the potentials put them, and those tagged 2 moved as one body. The undoped stacks' and crystalline oxides' values were calculated beforehand in the DFT code, with the same PAW files. A threshold shift is the vacuum step of a blank, which is the same stack with a layer of HfO₂, less this stack's. The blank's layer has as many cations as this one. What HSE06 adds to the blank is taken from a blank with eight. No cell was tested for whether bonds still join the silica to the hafnia.", "check_against_measurements": "At this dose the method failed its check. With La, Al and Y, mean shifts from the blank were 0.165 V off, where predicting no shift gives 0.166, though the three came out in the measured order. From the stack with no layer, which wasn't the check's zero, they were 0.05 V off. The measured values were interpolated or scaled from other doses, and the other elements and quantities are unchecked at this one. No measured shift was compared for V.", "limits": "There is no silicon channel, gate metal or fixed charge, and the layer was put at the interface by hand. The potentials have no explicit long-range electrostatics. PET-MAD's energies favour large dipoles more than r²SCAN's do, so it probably exaggerates differences between layers. The slab's free faces can set its gap. The melt's height is fixed by an assumed volume for each oxide, which the added thickness mostly repeats.", "note": "This is one small glass. Its step scatters from glass to glass by 0.6 to 1.2 V, depending on the layer, so only the mean of many is a prediction. A state's shares are as the DFT code divides it among the atoms, and another division would give other shares.", "zero_of_the_shifts": "The blank only adds HfO₂ to HfO₂, which should shift nothing, yet its vacuum step lies 0.21 ± 0.05 V from that of the stack with no layer, for an unknown cause. So the zero of these shifts is unsure by about that much, and those from the blank were mostly more negative than the measured ones. This layer's mean shift is negative from the blank and positive from the stack with no layer, so the calculation doesn't show which way it moves a threshold.", "threshold_shift_of_all_cells_V": {"mean": -0.183, "standard_error": 0.064, "cells": 127, "mean_from_the_stack_with_no_layer": 0.032}, "r2SCAN": {"vacuum_step_hafnia_less_silica_eV": -1.567, "slab_gap_eV": 2.394, "highest_filled_state_shares": {"Si": 0.0, "O": 0.96, "Hf": 0.04, "V": 0.0}, "lowest_empty_state_shares": {"Si": 0.03, "O": 0.26, "Hf": 0.01, "V": 0.71}, "threshold_shift_V": -0.405, "largest_force_left_eV_per_angstrom": 0.066, "dopants": {"V": {"effective_coordination_number": 3.8, "oxygen_bond_angstrom": 1.717, "share_of_its_oxygens_on_Si": 0.31, "share_of_its_oxygens_on_Hf": 0.62}}, "Si_O_Si_bridges": 42, "oxygens_on_one_Si": 12, "O_O_bonds": 0}, "structure_from_the_learned_potentials": {"cell_angstrom": [10.5, 10.5, 28.0], "elements": "Si O O O O O Si Si Si O O Si O O O O Si O Si O O Si Si O O O Si O O Si O O Si Si O Si O Si O O Si Si Si O O O O O Si O O O O O O O O O Si O O O Si O Si O Si O O O Si O Hf Hf Hf O O O O O O O O O O O O Hf Hf Hf O O Hf Hf Hf O Hf Hf O Hf Hf O O O O O Hf O O O Hf Hf O Hf O O O Hf O Hf O O O O O O O O Hf O O O O O O Hf Hf Hf O Hf O O O O O V O V O O O O O V O O V O", "tags": "11100010111010010101100000010100011110001100100101010010101101101001010122221122211221111112112221212121112211112111221221111222221221212221112211111111111111", "positions_angstrom": [[9.421, 5.842, 10.959], [9.073, 5.03, 9.618], [4.653, 10.069, 9.86], [1.648, 9.165, 5.458], [3.771, 7.743, 5.08], [7.476, 1.032, 5.721], [3.911, 5.29, 12.706], [8.667, 5.42, 8.134], [6.704, 5.414, 11.417], [1.805, 8.677, 14.431], [6.442, 4.122, 10.427], [5.131, 8.196, 5.867], [0.443, 5.454, 11.311], [7.151, 5.95, 8.014], [3.136, 3.356, 7.023], [6.635, 6.952, 10.836], [9.757, 3.975, 6.112], [3.542, 6.365, 13.82], [4.71, 3.02, 6.995], [4.352, 2.571, 10.961], [1.829, 4.382, 9.188], [0.182, 9.459, 6.074], [2.316, 7.725, 5.776], [6.136, 0.165, 7.743], [9.752, 8.157, 5.737], [8.655, 4.036, 7.3], [6.038, 0.501, 6.184], [2.027, 9.537, 10.323], [9.465, 2.635, 5.307], [1.743, 4.578, 10.806], [4.958, 1.707, 6.057], [1.26, 6.576, 5.357], [10.224, 6.617, 5.922], [3.573, 9.051, 10.534], [3.625, 3.76, 13.25], [5.692, 2.736, 10.02], [10.454, 9.623, 12.187], [5.891, 5.716, 7.025], [1.317, 1.88, 8.325], [0.708, 3.971, 6.829], [6.151, 10.439, 9.347], [2.891, 5.363, 17.407], [0.189, 0.71, 8.484], [9.818, 6.382, 7.493], [7.897, 8.967, 12.324], [0.458, 9.828, 7.65], [9.933, 0.17, 5.358], [6.551, 1.358, 10.098], [9.016, 1.282, 6.074], [1.768, 3.097, 11.462], [6.062, 6.858, 5.851], [0.019, 0.569, 10.085], [9.345, 1.273, 7.695], [4.539, 5.926, 7.917], [3.667, 7.637, 9.748], [2.402, 7.455, 7.386], [9.164, 7.434, 10.656], [9.585, 5.311, 5.184], [0.99, 10.411, 11.223], [3.049, 5.408, 11.337], [4.741, 8.423, 7.438], [3.853, 8.914, 12.097], [9.122, 9.712, 13.109], [5.104, 2.772, 8.54], [7.716, 8.19, 10.893], [5.697, 9.625, 5.361], [1.774, 3.389, 7.894], [8.246, 5.324, 11.999], [5.662, 4.224, 6.426], [5.524, 5.346, 12.5], [3.788, 7.325, 8.193], [7.233, 9.288, 9.794], [4.37, 4.48, 22.48], [7.871, 9.732, 22.498], [6.12, 1.815, 21.383], [7.87, 0.7, 21.106], [2.427, 7.54, 19.269], [5.575, 8.105, 16.918], [6.122, 8.438, 22.867], [4.372, 3.226, 20.895], [7.874, 8.481, 20.913], [6.343, 4.04, 17.507], [3.316, 6.886, 16.945], [6.118, 5.627, 22.913], [6.117, 0.381, 22.919], [3.923, 9.837, 18.036], [6.317, 1.859, 19.269], [10.02, 5.897, 17.468], [4.263, 8.034, 18.648], [3.268, 9.988, 13.665], [6.101, 7.314, 19.306], [4.37, 0.699, 21.098], [8.0, 1.795, 15.074], [0.621, 3.187, 18.834], [4.37, 9.734, 22.495], [0.87, 0.7, 21.099], [0.87, 4.481, 22.486], [4.554, 7.145, 15.334], [4.373, 8.479, 20.912], [5.229, 10.196, 16.398], [7.869, 4.479, 22.484], [8.04, 6.422, 17.047], [2.62, 0.384, 22.916], [2.839, 4.531, 15.984], [6.85, 9.932, 17.885], [9.547, 4.252, 18.322], [2.622, 7.069, 21.392], [9.617, 3.188, 22.859], [8.65, 1.477, 16.837], [4.022, 4.848, 18.391], [4.709, 2.978, 18.699], [0.6, 8.716, 18.869], [9.623, 8.44, 22.869], [7.679, 8.124, 18.42], [9.781, 1.794, 19.315], [4.437, 1.723, 17.239], [7.871, 5.955, 21.1], [9.62, 1.818, 21.387], [4.827, 8.987, 14.652], [9.622, 7.071, 21.394], [2.622, 5.628, 22.913], [1.42, 10.387, 18.578], [9.176, 9.598, 18.735], [9.576, 7.13, 19.127], [2.663, 2.284, 19.106], [2.622, 3.188, 22.851], [0.866, 3.227, 20.901], [9.622, 0.383, 22.92], [2.62, 1.817, 21.382], [7.87, 3.228, 20.898], [1.428, 5.16, 18.106], [9.62, 5.628, 22.913], [0.872, 5.952, 21.099], [0.427, 7.854, 16.909], [0.871, 8.478, 20.912], [8.08, 0.902, 18.605], [0.87, 9.734, 22.494], [6.121, 7.07, 21.392], [6.119, 3.186, 22.852], [2.515, 0.897, 17.327], [6.366, 0.89, 15.298], [0.05, 4.987, 15.687], [4.372, 5.953, 21.095], [2.62, 8.44, 22.866], [9.495, 8.867, 14.491], [3.259, 2.368, 12.274], [1.191, 2.971, 14.234], [7.087, 4.938, 16.356], [1.981, 0.685, 12.289], [3.312, 0.202, 15.61], [4.147, 1.249, 13.211], [1.172, 2.526, 16.928], [0.712, 10.435, 16.035], [0.482, 8.939, 15.449], [5.918, 5.711, 15.405], [8.786, 0.714, 13.595], [1.261, 3.766, 15.601], [7.839, 3.84, 15.275]]}, "structure_after_r2SCAN": {"cell_angstrom": [10.5, 10.5, 28.0], "elements": "Si O O O O O Si Si Si O O Si O O O O Si O Si O O Si Si O O O Si O O Si O O Si Si O Si O Si O O Si Si Si O O O O O Si O O O O O O O O O Si O O O Si O Si O Si O O O Si O Hf Hf Hf O O O O O O O O O O O O Hf Hf Hf O O Hf Hf Hf O Hf Hf O Hf Hf O O O O O Hf O O O Hf Hf O Hf O O O Hf O Hf O O O O O O O O Hf O O O O O O Hf Hf Hf O Hf O O O O O V O V O O O O O V O O V O", "tags": "11100010111010010101100000010100011110001100100101010010101101101001010122221122211221111112112221212121112211112111221221111222221221212221112211111111111111", "positions_angstrom": [[9.382, 5.771, 10.982], [9.057, 5.003, 9.613], [4.588, 10.028, 9.859], [1.648, 9.165, 5.458], [3.771, 7.743, 5.08], [7.476, 1.032, 5.721], [3.865, 5.157, 12.716], [8.667, 5.42, 8.134], [6.656, 5.32, 11.456], [1.718, 8.435, 14.54], [6.406, 4.028, 10.475], [5.131, 8.196, 5.867], [0.406, 5.369, 11.335], [7.151, 5.95, 8.014], [3.136, 3.356, 7.023], [6.565, 6.85, 10.865], [9.757, 3.975, 6.112], [3.407, 6.216, 13.805], [4.71, 3.02, 6.995], [4.317, 2.464, 10.99], [1.801, 4.353, 9.202], [0.182, 9.459, 6.074], [2.316, 7.725, 5.776], [6.136, 0.165, 7.743], [9.752, 8.157, 5.737], [8.655, 4.036, 7.3], [6.038, 0.501, 6.184], [1.956, 9.476, 10.355], [9.465, 2.635, 5.307], [1.704, 4.494, 10.821], [4.958, 1.707, 6.057], [1.26, 6.576, 5.357], [10.224, 6.617, 5.922], [3.513, 9.009, 10.553], [3.56, 3.629, 13.269], [5.649, 2.662, 10.034], [10.322, 9.592, 12.182], [5.891, 5.716, 7.025], [1.317, 1.88, 8.325], [0.708, 3.971, 6.829], [6.096, 10.377, 9.341], [2.594, 5.146, 17.48], [0.189, 0.71, 8.484], [9.818, 6.382, 7.493], [7.77, 8.892, 12.321], [0.458, 9.828, 7.65], [9.933, 0.17, 5.358], [6.505, 1.284, 10.105], [9.016, 1.282, 6.074], [1.724, 3.004, 11.468], [6.062, 6.858, 5.851], [-0.01, 0.551, 10.079], [9.345, 1.273, 7.695], [4.539, 5.926, 7.917], [3.637, 7.607, 9.752], [2.402, 7.455, 7.386], [9.091, 7.364, 10.695], [9.585, 5.311, 5.184], [0.899, 10.35, 11.234], [3.036, 5.287, 11.332], [4.741, 8.423, 7.438], [3.772, 8.86, 12.121], [9.004, 9.588, 13.131], [5.104, 2.772, 8.54], [7.628, 8.101, 10.897], [5.697, 9.625, 5.361], [1.774, 3.389, 7.894], [8.207, 5.237, 12.012], [5.662, 4.224, 6.426], [5.482, 5.228, 12.554], [3.788, 7.325, 8.193], [7.144, 9.19, 9.781], [4.081, 4.216, 22.561], [7.581, 9.468, 22.579], [5.831, 1.551, 21.464], [7.581, 0.436, 21.187], [2.145, 7.298, 19.352], [5.237, 7.891, 17.001], [5.833, 8.174, 22.949], [4.082, 2.962, 20.976], [7.585, 8.217, 20.994], [6.045, 3.835, 17.681], [2.988, 6.672, 17.018], [5.829, 5.363, 22.994], [5.828, 0.117, 23.0], [3.629, 9.611, 18.114], [6.026, 1.591, 19.354], [9.727, 5.638, 17.523], [3.981, 7.805, 18.726], [3.111, 9.852, 13.718], [5.812, 7.072, 19.391], [4.081, 0.435, 21.179], [7.743, 1.594, 15.183], [0.332, 2.937, 18.908], [4.081, 9.47, 22.576], [0.581, 0.436, 21.18], [0.581, 4.217, 22.567], [4.229, 6.984, 15.422], [4.083, 8.215, 20.993], [4.973, 9.992, 16.497], [7.58, 4.215, 22.565], [7.737, 6.174, 17.154], [2.331, 0.12, 22.997], [2.559, 4.325, 16.047], [6.597, 9.66, 17.987], [9.26, 4.024, 18.425], [2.333, 6.805, 21.474], [9.328, 2.924, 22.94], [8.382, 1.23, 16.934], [3.708, 4.615, 18.472], [4.434, 2.747, 18.79], [0.334, 8.457, 18.946], [9.334, 8.176, 22.95], [7.436, 7.883, 18.602], [9.499, 1.554, 19.398], [4.18, 1.486, 17.34], [7.582, 5.691, 21.181], [9.33, 1.554, 21.468], [4.609, 8.824, 14.735], [9.333, 6.807, 21.475], [2.333, 5.364, 22.994], [1.119, 10.132, 18.613], [8.915, 9.359, 18.883], [9.316, 6.871, 19.209], [2.373, 2.029, 19.178], [2.332, 2.924, 22.932], [0.576, 2.963, 20.983], [9.332, 0.119, 23.001], [2.331, 1.553, 21.463], [7.581, 2.964, 20.979], [1.131, 4.916, 18.165], [9.331, 5.364, 22.995], [0.583, 5.688, 21.18], [0.148, 7.607, 16.958], [0.582, 8.214, 20.993], [7.801, 0.651, 18.7], [0.581, 9.47, 22.575], [5.832, 6.806, 21.473], [5.83, 2.922, 22.934], [2.25, 0.663, 17.41], [6.121, 0.683, 15.404], [-0.248, 4.714, 15.749], [4.082, 5.689, 21.176], [2.331, 8.176, 22.947], [9.405, 8.613, 14.415], [3.2, 2.24, 12.292], [1.023, 2.783, 14.273], [6.745, 4.731, 16.493], [1.872, 0.601, 12.33], [3.069, 0.048, 15.66], [4.035, 1.113, 13.263], [0.887, 2.283, 16.988], [0.475, 10.167, 16.049], [0.315, 8.663, 15.475], [5.545, 5.492, 15.576], [8.622, 0.532, 13.739], [1.006, 3.531, 15.67], [7.524, 3.64, 15.425]]}, "run_times": ["melt and quench of 2 cells with the learned potential PET-MAD, 64 runs (158 atoms): 4,164 to 5,514 s each on 4 vCPUs (AMD EPYC).", "r²SCAN relaxation, 128 runs (158 atoms): 107 to 878 s each on 16 vCPUs (AMD EPYC, Intel Xeon).", "HSE06 single point, 4 runs (158 atoms): 490 to 1,251 s each on 16 vCPUs (AMD EPYC, Intel Xeon)."]}